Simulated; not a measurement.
{"formula": "BaZrTeO6", "space_group": "P-31c", "property": "Seebeck coefficient against doping and temperature", "of": {"carriers": "holes"}, "method": {"name": "Boltzmann equation at a constant relaxation time, on r²SCAN's bands with spin–orbit coupling", "program": "The DFT code and BoltzTraP2 26.3.1", "known_error": "In our only tests with gaps over 1 eV in r²SCAN, on three oxides and TiCoSb, whose gaps reach 2.2 eV, it fell short of all 14 measured coefficients, typically by a third. Our checks add no k-points between the lines that a note describes, so a value can occasionally be off by several times what they show, above all where many bands cross near an edge, as in a supercell."}, "notes": ["Each mass is that of one parabolic band with as many holes and the same conductivity or Seebeck coefficient.", "The values without an axis are for grains of all orientations side by side.", "While one sign of carrier conducts, the coefficient depends on how the relaxation time changes with energy, and not on its length. The second set of values has scattering in proportion to the density of states, which in doped crystals missed measurements by more, nearly always falling short, and sometimes had the wrong sign.", "Doping only moves the Fermi level in the static crystal's bands, which is crude at 10²¹ per cm³. Phonon drag and polarons are left out, and whether the crystal can be so doped or so heated isn't calculated.", "The remaining notes are on the crystal's structure and ground state.", "The gap in r²SCAN is typically 20 to 30% too narrow, by our tests."], "caution": "Some of these results are doubtful; see the notes after them.", "structure": {"cell": {"a": 5.452, "c": 11.33}, "sites": [["Ba", "2b", 0, 0, 0], ["Zr", "2c", "1/3", "2/3", 0.25], ["Te", "2d", "2/3", "1/3", 0.25], ["O", "12i", 0.0236, 0.3977, 0.6527]], "relaxed_in": "r²SCAN", "starting_structure": "a calculated one from the Alexandria database"}, "values": {"net_doping_per_cm3": [1e+18, 1e+19, 1e+20, 1e+21], "seebeck_coefficient_microvolt_per_K": {"300 K": [693, 495, 301, 121], "600 K": [771, 573, 375, 179], "900 K": [814, 616, 418, 221]}, "seebeck_coefficient_with_scattering_by_density_of_states_microvolt_per_K": {"300 K": [573, 376, 187, 43], "600 K": [700, 502, 305, 119], "900 K": [763, 564, 367, 175]}, "seebeck_coefficient_by_axis_microvolt_per_K": {"a": {"300 K": [687, 489, 295, 113], "600 K": [761, 563, 365, 168], "900 K": [810, 612, 414, 218]}, "c": {"300 K": [704, 506, 312, 137], "600 K": [788, 590, 392, null], "900 K": [null, null, null, null]}}, "conductivity_over_relaxation_time_1e18_per_ohm_m_s": {"300 K": [0.0085, 0.084, 0.81, 6.1], "600 K": [0.0041, 0.041, 0.4, 3.4], "900 K": [0.0026, 0.026, 0.26, 2.4]}, "conductivity_over_relaxation_time_by_axis_1e18_per_ohm_m_s": {"a": {"300 K": [0.0085, 0.085, 0.82, 6.0], "600 K": [0.0039, 0.039, 0.38, 3.2], "900 K": [0.0024, 0.024, 0.24, 2.1]}, "c": {"300 K": [0.0084, 0.083, 0.81, 6.4], "600 K": [0.0046, 0.046, 0.45, null], "900 K": [null, null, null, null]}}, "fermi_level_below_the_valence_band_top_eV": {"300 K": [-0.14, -0.08, -0.02, 0.06], "600 K": [-0.36, -0.24, -0.12, 0.01], "900 K": [-0.6, -0.42, -0.24, -0.06]}, "conductivity_mass_in_electron_masses": {"300 K": [3.3, 3.3, 3.5, 4.6], "600 K": [6.9, 6.9, 7.0, 8.2], "900 K": [11, 11, 11, 12]}, "seebeck_mass_in_electron_masses": {"300 K": [4.7, 4.7, 4.8, 4.6], "600 K": [4.3, 4.3, 4.3, 4.0], "900 K": [4.0, 4.0, 4.0, 3.8]}, "highest_power_factor_over_relaxation_time_1e10_W_per_m_K2_s": {"300 K": 11, "600 K": 11, "900 K": 11}, "doping_at_that_power_factor_per_cm3": {"300 K": 5e+20, "600 K": 8e+20, "900 K": 1e+21}, "seebeck_coefficient_at_that_power_factor_microvolt_per_K": {"300 K": 179, "600 K": 195, "900 K": 221}, "gap_of_these_bands_eV": 3.51}, "ground_state": {"method": "r²SCAN", "program": "dft", "energy_above_hull_meV_per_atom": 12, "magnetic_order": "none"}, "notes_on_the_results": {"notes": ["The bands have a gap of 3.51 eV, against a gap of 3.51 eV without spin–orbit coupling.", "Within 0.3 eV of their top, the valence bands have maxima at Γ (one valley), at M (3 valleys, 0.03 eV lower), at L (3 valleys, 0.13 eV lower), at Γ (one valley, 0.23 eV lower) and further off at other points. Valleys with a barrier of under 15 meV between them count as one. Where two bands cross, the interpolation can make the crossing look like a valley.", "The sums count the calculated bands' states within 1.2 eV of the band edges, with BoltzTraP2's limit on the Fermi function's argument (fd._FD_XMAX) set to 60. For the second set, our script finds the mean squared velocity at each energy in bins of 0.005 meV, on up to eight randomly shifted k-meshes.", "BoltzTraP2 interpolated the bands from 109 k-points that symmetry leaves distinct, and misses further points near the edges by about 3 meV. The crystal's lattice planes lie up to 11.3 Å apart, so each k-point near a band edge was put on a line of 16 across the zone, at right angles to those planes. As a check, the sums were repeated with lines of half as many, and with a Fourier series that is smoother from one line to the next, each time with other random shifts. That changes the given tables of Seebeck coefficients and conductivities by 5% or less, with a coefficient's size taken as at least 86 μV/K and at most 500. Any that it changes by over 5%, or doesn't give, is null, as is an axis's coefficient wherever its conductivity is. So is any mass or power factor that rests on one, or itself changes by over 10%, or whose best doping isn't settled.", "The highest power factor is sought among the dopings of 10¹⁷ to 10²¹ per cm³ that give the coefficient the carriers' own sign, and leave the Fermi level within 0.5 eV of the gap. At 900 K it is still rising at one of those limits."]}, "run_times": {"this_property": ["r²SCAN+SOC single point with band energies, 2 runs (18 atoms, 48 k-points): 13 s (bands at 28 k-points) and 22 s (bands at 39 k-points) on 16 vCPUs (AMD EPYC).", "r²SCAN+SOC single point with band energies (18 atoms, 48 k-points, bands at 80 k-points): 62 s on 16 vCPUs (Intel Xeon).", "BoltzTraP2, band interpolation and Boltzmann transport, 3 runs (18 atoms, 18 bands): from 17 s (57 irreducible k-points) to 22 s (109 irreducible k-points) on 4 vCPUs (AMD EPYC), summing to 59 s.", "BoltzTraP2, band interpolation and search for valleys (18 atoms, 18 bands, 35 irreducible k-points): 3 s on 4 vCPUs (AMD EPYC).", "Together these used 30 vCPU-minutes."]}}